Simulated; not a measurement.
{"formula": "SrCaPbCl6", "space_group": "P4_2nm", "property": "electric field gradients and quadrupole couplings", "method": {"name": "r²SCAN+rVV10", "program": "dft", "known_error": "In our tests on 74 crystals, 83 quadrupole couplings of various elements lay typically 10% from the measured ones, and within 25% four times in five, though small ones can be far off."}, "notes": ["The gradients are for atoms at rest. Vzz is the tensor's principal value of largest size. A coupling is the size of eQVzz/h, for the isotope's tabulated quadrupole moment Q (Stone, IAEA, INDC(NDS)-0833, 2021). A site's number counts its element's sites in the structure's order.", "Spin–orbit coupling is left out, which can move the gradients at and beside Pb. In our tests it moved some heavy elements' by next to nothing, and Bi's in Bi₂Se₃ by over half.", "We haven't compared a gradient at Pb with measurement, so the known error doesn't cover it.", "The remaining notes are on the crystal's structure and ground state.", "Without spin–orbit coupling, the gap in r²SCAN+rVV10 of a halide of Tl or Pb is typically about 10% too narrow.", "With spin–orbit coupling a gap in r²SCAN+rVV10 is usually too narrow, so it needn't be nearer the real one than the gap without."], "caution": "Some of these results are doubtful; see the notes after them.", "structure": {"cell": {"a": 6.573, "c": 13.019}, "sites": [["Sr", "2a", 0, 0, 0], ["Ca", "2a", 0, 0, 0.3337], ["Pb", "2a", 0, 0, 0.6672], ["Cl", "4c", 0.1917, 0.1917, 0.1744], ["Cl", "4c", 0.1922, 0.1922, 0.4924], ["Cl", "4c", 0.2054, 0.2054, 0.8339]], "relaxed_in": "r²SCAN+rVV10", "starting_structure": "a calculated one from the Alexandria database"}, "values": {"sites": {"Sr": {"Vzz_1e21_V_per_m2": 2.48, "asymmetry": 0.52, "isotope": "87Sr", "quadrupole_coupling_size_MHz": 18.3, "highest_NQR_line_MHz": 2.98}, "Ca": {"Vzz_1e21_V_per_m2": -0.83, "asymmetry": 0.79, "isotope": "43Ca", "quadrupole_coupling_size_MHz": 0.818, "highest_NQR_line_MHz": 0.164}, "Pb": {"Vzz_1e21_V_per_m2": 5.41, "asymmetry": 0.62}, "Cl1": {"Vzz_1e21_V_per_m2": 4.93, "asymmetry": 0.99, "isotope": "35Cl", "quadrupole_coupling_size_MHz": 9.74, "highest_NQR_line_MHz": 5.6}, "Cl2": {"Vzz_1e21_V_per_m2": -4.86, "asymmetry": 0.59, "Vzz_axis": "at right angles to c", "isotope": "35Cl", "quadrupole_coupling_size_MHz": 9.61, "highest_NQR_line_MHz": 5.07}, "Cl3": {"Vzz_1e21_V_per_m2": -5.54, "asymmetry": 0.83, "Vzz_axis": "at right angles to c", "isotope": "35Cl", "quadrupole_coupling_size_MHz": 10.9, "highest_NQR_line_MHz": 6.06}}}, "ground_state": {"method": "r²SCAN+rVV10", "program": "dft", "energy_above_hull_meV_per_atom": 61, "magnetic_order": "none"}, "notes_on_the_results": {"notes": ["By Löwdin's projections, Cl1's p orbital along the axis of Vzz holds 1.76 electrons, and the two across it 1.88 each on average; Cl2's p orbital along the axis of Vzz holds 1.90 electrons, and the two across it 1.81 each on average; Cl3's p orbital along the axis of Vzz holds 1.91 electrons, and the two across it 1.81 each on average. These counts move charge from anions to cations, so they compare only between sites with like neighbours, and to about 0.03 electron. In our tests an imbalance of under 0.2 electron followed the gradient poorly.", "Where the asymmetry is near 1, Vzz's sign and axis say little."]}, "run_times": {"this_property": ["r²SCAN+rVV10 single point with electric field gradients (18 atoms, 64 k-points): 46 s on 4 vCPUs (Intel Xeon).", "r²SCAN+rVV10 single point (18 atoms, 64 k-points): 61 s on 4 vCPUs (Intel Xeon).", "Together these used 7.1 vCPU-minutes."]}}